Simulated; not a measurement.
{"formula": "SrClF", "space_group": "P4/nmm", "property": "point defect", "of": {"defect": "interstitial Cl"}, "method": {"name": "HSE06 supercell at one k-point, with the atoms held where r²SCAN left them after a search in PBEsol, and corrected for its size", "program": "VASP 6.6.1, with our DFT code for the band gap and the permittivities, and pydefect 0.10.1 for the correction"}, "notes": ["Charges from +1 to −1 were calculated, in a supercell of 48 atoms whose images lie 10.8 Å apart. There, at one mean-value k-point, away from Γ, VASP relaxed twelve defect structures with PBEsol, and then, with r²SCAN, the best at each charge that the defect held. A relaxation stops, often at its first step in the second functional, once it is predicted to gain under 4 meV more in the first or 8 meV in the second, and that gain is counted. One that runs out of steps may have up to 50 meV left. The size correction (after Kumagai and Oba) uses a static permittivity of 8.1.", "Only its likeliest places were calculated, so a lower one may have been missed. Only the nearest neighbours are listed, so longer bonds may be left out.", "The remaining notes are on the crystal's structure and ground state.", "The gap of a halide in r²SCAN is typically 25 to 35% too narrow, by our tests."], "caution": "Some of these results are doubtful; see the notes after them.", "values": {"host_band_gap_eV": 7.37, "stable_charges": [1, -1], "transition_levels": [{"charges": "+1/-1", "above_valence_band_eV": 2.53, "below_conduction_band_eV": 4.84}]}, "structure": {"origin_choice": 2, "cell": {"a": 4.124, "c": 6.98}, "sites": [["Sr", "2c", 0.25, 0.25, 0.2002], ["Cl", "2c", 0.25, 0.25, 0.6453], ["F", "2a", 0.75, 0.25, 0]], "relaxed_in": "r²SCAN", "starting_structure": "a measured one from the Crystallography Open Database"}, "ground_state": {"method": "r²SCAN", "program": "our DFT code", "energy_above_hull_meV_per_atom": 0, "magnetic_order": "none"}, "notes_on_the_results": {"notes": ["VASP then ran HSE06 on three of the defect's structures and on the perfect cell, with the atoms held. Those are the states that were stable in r²SCAN or might become so, and the hybrid hasn't tested any other charge. The valence-band top is the perfect cell's highest level, moved by r²SCAN's step from its k-point to the true top, and the gap of 7.4 eV is HSE06's by our DFT code.", "As the Fermi level rises through the gap, the defect's charge goes from +1 to −1. (+1/−1) lies 2.53 eV above the valence-band top and 4.84 eV below the conduction-band bottom. It takes more than one electron at once (negative U), and there the charge 0 lies 0.16 eV higher.", "Counting from the valence-band top, the study from r²SCAN's energies, in the same gap, has (+1/−1) at 2.56 eV.", "At a charge of −1, it has 4 Cl at 2.86 Å, 4 Sr at 2.87 Å and 2 F at 3.37 Å. At a charge of +1, it has 2 Cl at 2.20 Å.", "HSE06 often makes so wide a gap too narrow, by a few tenths of an eV or, in the widest, by over 2 eV, so levels may lie further from one edge or both than is given, and one just inside the true gap may be missed."], "on_the_method": {"known_error": "This sort of defect wasn't checked systematically, but donors' levels deeper than 0.1 eV were 0.3 eV from measured ones on average, and anion vacancies' 0.5 eV."}}, "run_times": {"this_property": ["Our DFT code, r²SCAN single point (6 atoms, 72 k-points): 8 s on 4 vCPUs (Intel Xeon).", "Our DFT code, HSE06 single point (6 atoms, 75 k-points): 8 s on 16 vCPUs (Intel Xeon).", "Our DFT code, r²SCAN single point with band energies (6 atoms, 245 k-points, bands at 4 k-points): 9 s on 4 vCPUs (Intel Xeon).", "Our DFT code, r²SCAN DFPT Γ-point phonons, permittivity and Born charges with their ground state (6 atoms, 72 k-points, further k-points of its own for the field's response): 15 s on 4 vCPUs (AMD EPYC).", "pydefect, finite-size charge corrections, 14 runs: 2 to 3 s each on 4 vCPUs (AMD EPYC), summing to 29 s.", "Its runs, timed or not, include those on the perfect crystal, and the semilocal search for the defect's structures."]}}